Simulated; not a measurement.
{"material": "amorphous SiO₂/largely crystalline HfO₂ with an oxide layer of 75% Nb and 25% Al", "family": "dipole layers between amorphous silica and largely crystalline hafnia", "design": {"dopant": "Nb", "codopant": "Al", "share": 25}, "added_cations_1e14_per_cm2": {"Al": 1.81, "Nb": 5.44}, "method": "Learned potentials made this structure. NEP89 quenched the two films, and PET-MAD relaxed them, and then, with every mass set to 25 u, melted the middle of the stack at 5000 K, held it at 3200 K for 4.5 ps, cooled it to 1400 K in 9 ps and then to 100 K, and relaxed it. r²SCAN at 500 eV (PAW, Γ point, dipole correction) then relaxed it for up to 12 steps, towards 0.12 eV/Å. Atoms tagged 0 stayed where the potentials put them, and those tagged 2 moved as one body. The undoped stacks' and crystalline oxides' values were calculated beforehand in the DFT code, with the same PAW files. A threshold shift is the vacuum step of a blank, which is the same stack with a layer of HfO₂, less this stack's.", "check_against_measurements": "This method missed its check: for six elements, differences between mean shifts were 0.32 V off, where 0.25 was allowed and predicting no change gives 0.44. That supports a large change's direction, and not its size. The other quantities are unchecked. Measured with Al alone, in other stacks: +40 mV for each 10¹⁴/cm² (Suarez-Segovia et al., IEEE Electron Device Letters), and +0.12 V for 0.56 nm of its oxide (Zheng et al., IEEE Transactions on Electron Devices, 2022). No measured shift was compared for Nb.", "limits": "There is no silicon channel, gate metal or fixed charge, and the layer was put at the interface by hand. The potentials have no explicit long-range electrostatics. PET-MAD's energies favour large dipoles more than r²SCAN's do, so it probably exaggerates differences between layers. The slab's free faces can set its gap. The melt's height is fixed by an assumed volume for each oxide, which the added thickness mostly repeats.", "note": "This is one small glass. Its step scatters from glass to glass by 0.6 to 1.2 V, depending on the layer, so only the mean of many is a prediction. A state's shares are as the DFT code divides it among the atoms, and another division would give other shares.", "zero_of_the_shifts": "The blank only adds HfO₂ to HfO₂, which should shift nothing, yet its vacuum step lies 0.26 ± 0.05 V from that of the stack with no layer, for an unknown cause. So the zero of these shifts is unsure by about that much, and those from the blank were mostly more negative than the measured ones. This layer's mean shift is negative from the blank and positive from the stack with no layer, so the calculation doesn't show which way it moves a threshold.", "threshold_shift_of_all_cells_V": {"mean": -0.023, "standard_error": 0.067, "cells": 127, "mean_from_the_stack_with_no_layer": 0.238}, "r2SCAN": {"vacuum_step_hafnia_less_silica_eV": 0.5, "slab_gap_eV": 2.845, "highest_filled_state_shares": {"Si": 0.0, "O": 0.95, "Hf": 0.05, "Nb": 0.0, "Al": 0.0}, "lowest_empty_state_shares": {"Si": 0.0, "O": 0.29, "Hf": 0.03, "Nb": 0.68, "Al": 0.0}, "threshold_shift_V": -1.461, "largest_force_left_eV_per_angstrom": 0.183, "dopants": {"Al": {"effective_coordination_number": 3.97, "oxygen_bond_angstrom": 1.763, "share_of_its_oxygens_on_Si": 0.12, "share_of_its_oxygens_on_Hf": 0.5}, "Nb": {"effective_coordination_number": 4.32, "oxygen_bond_angstrom": 1.899, "share_of_its_oxygens_on_Si": 0.36, "share_of_its_oxygens_on_Hf": 0.36}}, "Si_O_Si_bridges": 43, "oxygens_on_one_Si": 9, "O_O_bonds": 0}, "structure_from_the_learned_potentials": {"cell_angstrom": [10.5, 10.5, 29.0], "elements": "Si O Si O O Si Si O Si O O O O Si O Si O O O O Si O Si O O Si Si Si O O O O Si O O Si O O O Si O O O Si O Si O O O O O O O Si Si O O O O O O O Si Si Si O Si O O Si O O Hf Hf Hf Hf Hf O O O Hf Hf O Hf Hf O O O O O O Hf O O O O O O Hf Hf O Hf O O O O O O Hf O O O Hf O Hf O Hf Hf O O O O O Hf O Hf O O O O O Hf Hf O Hf Hf O O O O O O O O O Nb Nb O Nb O O O O O O Al O O O O O O O Nb O Nb Nb O O Al", "tags": "11110010100100000000010111100001010100101010001010110011000111111111001122212222211122112112121211111212111212122212112122121212122112212111212211111111111111111111111111", "positions_angstrom": [[7.141, 4.77, 8.855], [4.991, 2.169, 11.538], [1.221, 1.248, 12.616], [8.265, 7.573, 13.888], [0.617, 8.298, 5.515], [5.634, 7.336, 8.196], [5.478, 3.709, 11.258], [6.863, 6.361, 8.646], [7.943, 7.985, 12.352], [8.092, 10.269, 7.592], [0.619, 5.64, 5.651], [4.927, 7.99, 9.493], [3.835, 1.949, 5.025], [0.667, 4.243, 6.481], [4.625, 6.351, 7.37], [8.202, 0.136, 5.997], [4.425, 3.103, 7.266], [7.179, 9.641, 5.185], [0.771, 4.534, 8.079], [8.822, 2.155, 8.226], [4.677, 1.736, 8.105], [5.996, 3.986, 9.713], [8.435, 2.931, 6.859], [2.42, 8.814, 9.51], [6.744, 3.889, 12.24], [2.962, 5.732, 11.496], [3.858, 1.167, 10.94], [1.352, 7.004, 6.111], [7.817, 1.752, 5.874], [5.42, 7.312, 5.024], [9.778, 3.491, 6.159], [10.317, 9.368, 9.97], [3.579, 0.453, 5.668], [8.049, 1.093, 13.337], [2.006, 3.444, 6.048], [3.769, 8.541, 10.476], [9.753, 10.49, 5.517], [1.272, 7.04, 7.745], [3.345, 7.368, 11.512], [5.799, 8.831, 5.59], [4.133, 10.036, 11.026], [2.869, 7.014, 5.563], [0.944, 2.567, 13.474], [7.788, 0.97, 8.64], [6.238, 1.427, 8.429], [0.658, 9.84, 6.013], [8.512, 4.713, 9.687], [2.009, 0.063, 5.458], [10.429, 6.468, 9.8], [0.725, 9.852, 7.622], [8.214, 0.516, 10.122], [8.752, 9.308, 12.002], [3.978, 0.544, 7.246], [3.627, 3.347, 5.871], [9.289, 5.69, 10.704], [2.436, 1.494, 11.581], [5.976, 8.555, 7.183], [4.214, 4.76, 5.272], [7.401, 4.099, 7.382], [1.919, 5.215, 12.6], [8.329, 6.83, 11.295], [3.765, 1.686, 9.415], [7.312, 3.869, 13.76], [1.143, 5.838, 8.951], [9.403, 10.342, 10.989], [4.322, 4.82, 11.524], [0.977, 9.064, 8.967], [9.984, 4.791, 11.807], [4.566, 9.791, 5.107], [4.319, 6.324, 5.767], [10.441, 0.834, 11.683], [2.391, 5.595, 9.916], [6.851, 4.434, 22.445], [9.438, 2.68, 23.543], [4.188, 9.683, 23.536], [0.191, 5.886, 16.477], [9.44, 9.68, 23.541], [8.291, 0.934, 23.969], [5.442, 6.181, 21.96], [2.72, 6.182, 22.156], [1.604, 4.434, 22.447], [5.241, 6.271, 19.792], [2.218, 5.924, 15.91], [10.407, 2.669, 19.86], [9.437, 6.179, 23.542], [5.482, 4.436, 23.92], [9.33, 7.708, 19.748], [4.045, 4.627, 19.836], [0.231, 7.935, 23.909], [1.747, 0.886, 16.252], [6.104, 3.363, 18.247], [1.604, 7.934, 22.439], [3.76, 9.736, 18.349], [8.29, 4.434, 23.971], [9.61, 1.5, 15.84], [0.231, 4.429, 23.917], [6.586, 7.969, 20.273], [1.365, 0.933, 20.242], [2.62, 8.057, 18.685], [2.476, 0.89, 18.447], [3.998, 1.26, 19.777], [6.853, 7.928, 22.441], [1.25, 4.354, 20.301], [2.717, 2.685, 22.159], [6.552, 0.955, 20.203], [9.646, 5.208, 18.069], [9.229, 4.42, 20.352], [0.193, 2.676, 21.961], [5.004, 2.975, 19.982], [7.972, 6.179, 22.149], [4.046, 7.94, 20.148], [5.438, 2.691, 21.96], [6.854, 0.933, 22.441], [2.717, 9.684, 22.148], [10.408, 9.612, 19.809], [5.48, 0.935, 23.908], [7.835, 0.78, 18.615], [5.2, 9.719, 19.808], [8.291, 7.926, 23.969], [8.724, 2.634, 18.454], [7.966, 2.685, 22.154], [3.041, 7.937, 23.966], [0.98, 2.384, 18.113], [4.188, 2.685, 23.546], [1.345, 7.916, 20.326], [1.602, 0.933, 22.442], [1.194, 6.658, 18.117], [3.041, 0.932, 23.967], [7.891, 9.732, 15.47], [0.19, 9.684, 21.956], [5.482, 7.934, 23.912], [7.863, 7.972, 18.396], [7.925, 4.433, 18.859], [3.04, 4.436, 23.976], [4.189, 6.184, 23.545], [0.153, 5.997, 19.82], [5.44, 9.679, 21.953], [9.334, 0.861, 20.112], [3.942, 2.02, 17.123], [6.558, 4.46, 20.401], [0.196, 6.178, 21.962], [0.473, 3.958, 15.737], [0.231, 0.928, 23.915], [7.964, 9.68, 22.159], [5.8, 7.55, 15.812], [3.942, 6.326, 16.049], [0.237, 4.463, 13.554], [0.123, 8.851, 15.272], [6.058, 6.975, 14.124], [6.869, 5.319, 14.349], [10.44, 6.047, 14.435], [4.764, 4.605, 16.135], [6.781, 1.383, 16.81], [6.318, 8.04, 12.474], [1.283, 9.651, 18.314], [8.938, 8.361, 15.312], [6.548, 2.79, 14.771], [4.292, 6.459, 14.052], [4.089, 6.743, 17.926], [8.901, 3.754, 13.893], [8.953, 7.285, 16.688], [6.841, 6.157, 18.414], [6.551, 9.573, 18.336], [5.443, 2.818, 16.567], [2.932, 8.537, 15.852], [7.979, 1.049, 15.074], [1.699, 9.75, 15.297], [1.723, 10.467, 13.523], [9.05, 9.727, 18.241], [0.552, 2.319, 16.378]]}, "structure_after_r2SCAN": {"cell_angstrom": [10.5, 10.5, 29.0], "elements": "Si O Si O O Si Si O Si O O O O Si O Si O O O O Si O Si O O Si Si Si O O O O Si O O Si O O O Si O O O Si O Si O O O O O O O Si Si O O O O O O O Si Si Si O Si O O Si O O Hf Hf Hf Hf Hf O O O Hf Hf O Hf Hf O O O O O O Hf O O O O O O Hf Hf O Hf O O O O O O Hf O O O Hf O Hf O Hf Hf O O O O O Hf O Hf O O O O O Hf Hf O Hf Hf O O O O O O O O O Nb Nb O Nb O O O O O O Al O O O O O O O Nb O Nb Nb O O Al", "tags": "11110010100100000000010111100001010100101010001010110011000111111111001122212222211122112112121211111212111212122212112122121212122112212111212211111111111111111111111111", "positions_angstrom": [[7.134, 4.773, 8.848], [5.035, 2.251, 11.526], [1.239, 1.33, 12.732], [8.179, 7.783, 13.883], [0.617, 8.298, 5.515], [5.634, 7.336, 8.196], [5.472, 3.797, 11.21], [6.863, 6.361, 8.646], [7.967, 8.081, 12.308], [8.092, 10.269, 7.592], [0.619, 5.64, 5.651], [4.932, 8.024, 9.467], [3.835, 1.949, 5.025], [0.667, 4.243, 6.481], [4.625, 6.351, 7.37], [8.202, 0.136, 5.997], [4.425, 3.103, 7.266], [7.179, 9.641, 5.185], [0.771, 4.534, 8.079], [8.822, 2.155, 8.226], [4.677, 1.736, 8.105], [5.946, 4.006, 9.646], [8.435, 2.931, 6.859], [2.457, 8.945, 9.519], [6.774, 4.096, 12.107], [2.96, 5.818, 11.466], [3.905, 1.212, 10.98], [1.352, 7.004, 6.111], [7.817, 1.752, 5.874], [5.42, 7.312, 5.024], [9.778, 3.491, 6.159], [10.354, 9.567, 10.023], [3.579, 0.453, 5.668], [8.201, 1.266, 13.1], [2.006, 3.444, 6.048], [3.813, 8.615, 10.469], [9.753, 10.49, 5.517], [1.272, 7.04, 7.745], [3.35, 7.442, 11.469], [5.799, 8.831, 5.59], [4.236, 10.088, 11.022], [2.869, 7.014, 5.563], [0.999, 2.717, 13.493], [7.788, 0.97, 8.64], [6.238, 1.427, 8.429], [0.658, 9.84, 6.013], [8.486, 4.727, 9.694], [2.009, 0.063, 5.458], [10.391, 6.481, 9.763], [0.725, 9.852, 7.622], [8.206, 0.58, 10.14], [8.823, 9.38, 12.004], [3.978, 0.544, 7.246], [3.627, 3.347, 5.871], [9.291, 5.695, 10.703], [2.53, 1.444, 11.741], [5.976, 8.555, 7.183], [4.214, 4.76, 5.272], [7.401, 4.099, 7.382], [1.919, 5.35, 12.583], [8.388, 6.857, 11.346], [3.769, 1.691, 9.433], [7.304, 4.084, 13.643], [1.123, 5.866, 8.934], [9.411, 10.516, 11.071], [4.296, 4.876, 11.474], [1.009, 9.255, 9.047], [10.002, 4.749, 11.746], [4.566, 9.791, 5.107], [4.319, 6.324, 5.767], [10.508, 0.984, 11.695], [2.373, 5.656, 9.901], [6.872, 4.81, 22.243], [9.459, 3.057, 23.342], [4.209, 10.059, 23.335], [0.129, 6.317, 16.291], [9.462, 10.056, 23.339], [8.312, 1.31, 23.767], [5.463, 6.558, 21.759], [2.741, 6.559, 21.954], [1.625, 4.81, 22.246], [5.229, 6.586, 19.618], [2.151, 6.221, 15.683], [10.412, 3.081, 19.666], [9.458, 6.556, 23.341], [5.503, 4.812, 23.718], [9.361, 8.079, 19.596], [4.079, 4.927, 19.667], [0.253, 8.312, 23.708], [1.897, 1.311, 16.125], [6.166, 3.736, 18.015], [1.626, 8.31, 22.238], [3.747, 10.117, 18.194], [8.311, 4.81, 23.77], [9.771, 1.654, 15.677], [0.252, 4.805, 23.716], [6.605, 8.34, 20.095], [1.394, 1.201, 20.02], [2.668, 8.403, 18.418], [2.524, 1.278, 18.286], [4.028, 1.591, 19.661], [6.874, 8.305, 22.24], [1.268, 4.744, 20.088], [2.738, 3.062, 21.958], [6.584, 1.366, 20.008], [9.698, 5.53, 17.867], [9.245, 4.826, 20.153], [0.214, 3.052, 21.76], [5.074, 3.296, 19.775], [7.993, 6.556, 21.948], [4.085, 8.287, 19.896], [5.46, 3.068, 21.759], [6.876, 1.31, 22.24], [2.738, 10.06, 21.947], [10.462, 9.988, 19.587], [5.502, 1.311, 23.707], [7.882, 1.15, 18.446], [5.192, 10.108, 19.638], [8.312, 8.302, 23.767], [8.756, 3.014, 18.282], [7.988, 3.061, 21.953], [3.062, 8.313, 23.765], [1.015, 2.766, 17.954], [4.209, 3.061, 23.344], [1.398, 8.349, 20.079], [1.623, 1.309, 22.24], [1.147, 7.085, 17.886], [3.062, 1.308, 23.766], [7.91, 10.097, 15.272], [0.211, 10.061, 21.754], [5.503, 8.31, 23.711], [7.828, 8.352, 18.327], [7.945, 4.818, 18.653], [3.062, 4.813, 23.775], [4.211, 6.56, 23.344], [0.17, 6.38, 19.622], [5.461, 10.055, 21.752], [9.38, 1.229, 19.909], [4.072, 2.288, 17.063], [6.593, 4.8, 20.198], [0.218, 6.555, 21.761], [0.462, 4.277, 15.594], [0.252, 1.305, 23.714], [7.985, 10.057, 21.958], [5.69, 7.805, 15.664], [3.886, 6.528, 15.891], [0.26, 4.623, 13.53], [0.1, 8.825, 15.384], [6.023, 7.176, 14.01], [6.848, 5.509, 14.266], [10.32, 6.253, 14.222], [4.702, 4.818, 15.935], [6.93, 1.749, 16.621], [6.337, 8.154, 12.308], [1.261, 10.016, 17.894], [8.846, 8.654, 15.258], [6.498, 2.941, 14.523], [4.27, 6.635, 13.885], [4.025, 6.939, 17.76], [8.861, 3.849, 13.897], [8.776, 7.563, 16.604], [6.819, 6.524, 18.259], [6.545, 9.973, 18.171], [5.508, 3.089, 16.382], [2.862, 8.798, 15.974], [8.105, 1.398, 14.843], [1.538, 9.977, 15.602], [1.515, 10.578, 13.746], [9.061, 10.066, 18.066], [0.627, 2.632, 16.213]]}, "run_times": ["melt and quench of 2 cells with the learned potential PET-MAD, 64 runs (170 atoms): 2,141 to 6,332 s each on 4 vCPUs (AMD EPYC, Intel Xeon).", "r²SCAN relaxation, 128 runs (170 atoms): 119 to 1,205 s each on 16 vCPUs (AMD EPYC, Intel Xeon).", "HSE06 single point, 4 runs (170 atoms): 407 to 812 s each on 16 vCPUs (AMD EPYC)."]}